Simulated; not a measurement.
{"formula": "C22H34MnN6O12", "space_group": "P-1", "property": "band gap", "method": {"name": "HSE06, without phonons or spin–orbit coupling", "program": "dft", "known_error": "In our tests on eight chalcogenides of divalent manganese, HSE06 missed the measured gap by 0.3 eV on average, and was about 1 eV too narrow in the one oxide."}, "notes": ["The least direct gap is taken within one spin.", "Excitations within a partly filled d shell can absorb light far below this gap.", "Coordinates of k are in the reciprocal axes of the conventional cell.", "The remaining notes are on the crystal's structure and ground state.", "r²SCAN+rVV10 can choose the wrong magnetic order, or give one to a crystal that really has none."], "caution": "The crystal's structure or ground state is in some doubt; see the notes after the results.", "structure": {"cell": {"a": 6.996, "b": 8.745, "c": 11.54, "alpha": 96.37, "beta": 99.88, "gamma": 109.28}, "sites": [["N", "2i", 0.0788, 0.2668, 0.0516], ["N", "2i", 0.1215, 0.5047, 0.1592], ["N", "2i", 0.4707, 0.7024, 0.4511], ["H", "2i", 0.0503, 0.3545, 0.7897], ["H", "2i", 0.0425, 0.5353, 0.6403], ["H", "2i", 0.1101, 0.7173, 0.8226], ["H", "2i", 0.0643, 0.6745, 0.4243], ["H", "2i", 0.1886, 0.1838, 0.3786], ["H", "2i", 0.2224, 0.7417, 0.2516], ["H", "2i", 0.2694, 0.5102, 0.5101], ["H", "2i", 0.3108, 0.3625, 0.9518], ["H", "2i", 0.3189, 0.4616, 0.3678], ["H", "2i", 0.2916, 0.0094, 0.271], ["H", "2i", 0.3625, 0.6614, 0.0886], ["H", "2i", 0.3709, 0.0577, 0.9583], ["H", "2i", 0.4256, 0.5859, 0.7611], ["H", "2i", 0.4255, 0.1544, 0.0901], ["H", "2i", 0.464, 0.7642, 0.7326], ["H", "2i", 0.4889, 1.0046, 0.7235], ["H", "2i", 0.4873, 0.7943, 0.5187], ["Mn", "1a", 0, 0, 0], ["C", "2i", 0.0157, 0.3406, 0.1358], ["C", "2i", 0.0764, 0.0261, 0.6242], ["C", "2i", 0.0904, 0.578, 0.3673], ["C", "2i", 0.1073, 0.1018, 0.4323], ["C", "2i", 0.0938, 0.6268, 0.2451], ["C", "2i", 0.1449, 0.0442, 0.7571], ["C", "2i", 0.1863, 0.1288, 0.5549], ["C", "2i", 0.2311, 0.3892, 0.0193], ["C", "2i", 0.2586, 0.5376, 0.0851], ["C", "2i", 0.2879, 0.5536, 0.426], ["C", "2i", 0.3756, 0.2771, 0.6081], ["O", "2i", -0.0019, 0.9713, 0.1861], ["O", "2i", 0.331, 0.0673, 0.8018], ["O", "2i", 0.3356, 0.0505, 0.0368], ["O", "2i", 0.3791, 0.3758, 0.6945], ["O", "2i", 0.4103, 0.6904, 0.7867], ["O", "2i", 0.432, 0.0469, 0.3203]], "relaxed_in": "r²SCAN+rVV10", "starting_structure": "a measured one from the Crystallography Open Database"}, "values": {"band_gap_eV": 2.7, "gap_type": "between opposite spins", "valence_top_at": "zone-boundary point k = (0.5, 0, 0)", "conduction_bottom_at": "zone-boundary point k = (0.5, 0, −0.5)", "least_direct_gap_eV": 2.72, "least_direct_gap_at": "zone-boundary point k = (0.5, 0, 0)"}, "ground_state": {"method": "r²SCAN+rVV10", "program": "dft", "energy_above_hull_meV_per_atom": 138, "band_gap_eV": 1.13, "magnetic_order": "ferromagnetic", "kind_of_order_is_decided_in_this_method": false}, "notes_on_the_results": {"notes": ["The valence top is in the majority spin, and the conduction bottom in the other.", "At their nearest, the two edges' k-points lie 0.28 Å⁻¹ apart.", "The remaining notes are on the crystal's structure and ground state.", "Its volume ends 7% smaller than in the measured structure from which it began. The calculation leaves out thermal and zero-point expansion.", "The magnetic order is undecided, since the lowest states are too close to rank with confidence.", "The gap depends on the order: in r²SCAN+rVV10 and on the same k-points, another state, with opposed spins and no net moment, has a gap that is 0.06 eV wider."]}, "run_times": {"this_property": ["HSE06 single point with band energies (75 atoms, 18 k-points, bands at 6 k-points, spin-polarised): 57 s on 32 vCPUs (AMD EPYC)."]}}